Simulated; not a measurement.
{"material": "amorphous Sb₁₀Si₅Se₄₉.₃Te₃₅.₇", "family": "chalcogenide glasses", "design": {"Ge": 0, "As": 0, "Sb": 10, "Si": 5, "Ga": 0, "chalcogens": {"Se": 58, "Te": 42}}, "nominal_atomic_percent": {"Sb": 10, "Si": 5, "Se": 49.3, "Te": 35.7}, "method": "One small cell of this glass, which a learned potential quenched from the melt. r²SCAN-D3 in the DFT code relaxed the atoms without spin, in a cell whose volume the potential had set, and HSE06 was run on the result. A gap lies between a cell's highest filled and lowest empty levels at Γ. The gap without tail states leaves about four orbitals per hundred atoms out of each band. The formation energy is from the elements' crystals, with no correction. The quench is many orders of magnitude faster than any real melt's, and the glass has no hydrogen or pores, so a deposited film may be denser or lighter. This composition may crystallise or unmix when it is really melted. In tests r²SCAN-D3 lowered the potential's resting cells by 20 to 75 meV/atom, so the potential's structures are approximate. No glass with Sb and without Ge was compared with measurements. In such selenides this potential has given Sb four Se at 2.72 Å, where measured Ge–Ga–Sb–Se glasses have three at 2.58 Å, so this network may be its artefact.", "check_against_measurements": "None of these values has been checked against measurements.", "atoms_in_the_cell": {"Sb": 8, "Se": 39, "Si": 4, "Te": 28}, "shows_crystalline_order": false, "formation_energy_ev_per_atom": -0.049, "relaxation": {"converged": true, "steps": 19, "energy_change_ev": -3.201, "largest_force_left_ev_per_angstrom": 0.055}, "structure_from_the_learned_potential": {"cubic_cell_side_angstrom": 13.778, "positions_angstrom": {"Sb": [[8.551, 11.568, 2.515], [12.186, 9.659, 12.012], [7.682, 0.456, 11.459], [4.298, 12.34, 7.044], [11.817, 1.847, 8.376], [1.39, 12.703, 2.271], [10.242, 7.759, 9.592], [4.548, 0.49, 0.833]], "Se": [[7.448, 7.982, 7.227], [3.876, 4.754, 1.065], [10.159, 10.933, 0.562], [0.116, 4.27, 1.052], [9.037, 7.317, 1.996], [10.645, 12.187, 3.89], [9.312, 4.669, 7.792], [1.728, 7.502, 1.964], [3.564, 4.051, 8.791], [11.005, 1.873, 13.419], [6.486, 11.746, 5.758], [3.15, 12.785, 12.97], [12.784, 7.96, 10.137], [6.126, 9.363, 0.904], [2.343, 1.306, 1.925], [12.05, 7.681, 0.048], [1.78, 6.242, 12.119], [4.08, 0.617, 5.462], [10.593, 7.607, 4.846], [12.93, 13.251, 1.05], [1.812, 11.157, 9.446], [13.192, 9.895, 2.847], [8.76, 13.031, 9.376], [7.273, 6.623, 3.423], [11.146, 1.264, 5.903], [6.983, 11.986, 12.64], [4.938, 12.184, 2.476], [9.88, 3.726, 0.604], [8.288, 0.227, 1.563], [6.15, 2.117, 8.416], [2.707, 10.949, 5.503], [5.395, 0.807, 10.219], [6.917, 3.57, 12.808], [9.608, 9.744, 11.061], [12.194, 2.812, 11.603], [11.638, 4.456, 8.004], [0.47, 13.135, 4.713], [0.923, 10.044, 13.134], [13.016, 10.305, 6.303]], "Si": [[11.792, 11.545, 2.021], [0.052, 8.732, 0.966], [1.841, 5.704, 0.57], [5.704, 13.328, 4.298]], "Te": [[7.466, 1.308, 3.704], [3.483, 8.671, 6.349], [4.387, 3.434, 12.662], [5.125, 5.691, 7.544], [3.542, 8.168, 12.209], [5.528, 8.469, 3.237], [0.822, 1.491, 7.856], [4.802, 11.408, 11.457], [1.747, 0.757, 10.338], [0.961, 2.748, 12.128], [13.271, 1.686, 4.509], [7.679, 7.597, 13.593], [11.313, 11.381, 7.86], [8.27, 0.923, 7.512], [10.524, 3.672, 3.09], [8.991, 9.439, 5.793], [0.965, 5.508, 5.852], [1.948, 8.686, 8.706], [12.597, 5.507, 2.97], [5.02, 4.701, 4.959], [5.664, 7.21, 10.672], [8.168, 4.198, 10.258], [12.47, 7.815, 6.557], [6.37, 9.433, 9.155], [9.906, 5.8, 11.672], [13.084, 11.955, 9.94], [1.267, 5.19, 8.609], [2.537, 3.491, 4.835]]}}, "structure_relaxed_by_dft": {"cubic_cell_side_angstrom": 13.778, "positions_angstrom": {"Sb": [[8.667, 11.791, 2.686], [12.2, 9.905, 12.011], [7.628, 0.569, 11.252], [4.039, 11.709, 6.901], [11.965, 1.685, 8.346], [1.531, 12.647, 2.216], [10.027, 8.152, 9.565], [4.8, 0.582, 1.084]], "Se": [[6.856, 8.095, 6.795], [4.073, 4.98, 0.977], [10.153, 11.229, 0.628], [0.282, 4.324, 1.151], [8.916, 7.747, 1.704], [10.874, 12.285, 3.972], [9.543, 4.706, 8.151], [1.738, 7.582, 2.085], [3.525, 3.989, 8.659], [10.587, 2.108, 13.515], [6.414, 11.523, 5.769], [3.186, 13.243, 13.159], [12.647, 8.101, 10.222], [5.555, 9.103, 1.033], [2.447, 1.319, 1.938], [12.218, 7.829, 0.019], [1.81, 6.417, 12.21], [4.036, 0.384, 5.846], [10.255, 6.896, 5.163], [13.113, 13.37, 0.982], [1.206, 11.364, 8.698], [13.298, 10.069, 2.722], [9.105, 12.769, 9.494], [7.484, 6.334, 2.882], [11.5, 1.468, 5.804], [6.818, 12.245, 12.648], [4.982, 12.229, 2.611], [9.621, 3.885, 0.97], [8.28, 0.456, 1.839], [7.045, 2.021, 8.214], [2.621, 10.382, 5.19], [5.68, 0.614, 9.527], [6.633, 3.055, 12.79], [9.653, 9.987, 11.304], [11.731, 3.093, 11.71], [11.861, 4.36, 8.478], [0.599, 12.929, 4.676], [1.356, 10.092, 13.127], [12.606, 9.737, 6.15]], "Si": [[11.898, 11.763, 2.005], [0.214, 8.867, 0.884], [1.968, 5.824, 0.64], [5.634, 13.268, 4.526]], "Te": [[7.222, 1.396, 3.974], [3.483, 8.475, 6.681], [4.49, 4.252, 12.264], [5.399, 5.497, 7.865], [3.412, 8.496, 12.197], [5.313, 7.776, 3.077], [0.967, 1.597, 7.924], [4.593, 11.707, 11.582], [1.289, 0.874, 10.6], [0.537, 3.111, 11.965], [0.018, 1.63, 4.664], [7.519, 7.578, 13.251], [10.866, 10.858, 7.652], [8.831, 0.344, 7.344], [10.87, 3.783, 3.176], [8.876, 8.988, 5.515], [0.839, 5.351, 5.567], [1.546, 8.538, 8.742], [12.765, 5.768, 2.889], [5.238, 4.901, 5.03], [5.635, 6.833, 10.828], [8.394, 4.122, 10.412], [12.22, 7.328, 6.803], [6.931, 9.045, 9.232], [9.649, 6.188, 11.842], [12.686, 12.029, 9.506], [1.417, 5.479, 8.505], [2.851, 3.571, 4.986]]}}, "run_times": ["a learned potential's quench at 0.5 K/ps in LAMMPS, 4 melts to a run, 4 runs (400 to 401 atoms): 4,452 to 5,981 s each on 4 vCPUs (AMD EPYC).", "a learned potential's quench of 6 small cells in LAMMPS (81 atoms): 153 s on 4 vCPUs (Intel Xeon).", "r²SCAN-D3 relaxation, 6 runs (79 to 81 atoms): 188 to 1,106 s each on 16 vCPUs (AMD EPYC, Intel Xeon).", "r²SCAN-D3 single point, 6 runs (79 to 81 atoms): 9 to 24 s each on 16 vCPUs (AMD EPYC, Intel Xeon).", "HSE06 single point, 6 runs (79 to 81 atoms): 29 to 45 s each on 16 vCPUs (AMD EPYC, Intel Xeon)."]}